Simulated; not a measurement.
{"formula": "Zr3NiAu2Zn3", "space_group": "P-62m", "property": "orbital make-up of the electronic states", "method": {"name": "r²SCAN, with Löwdin's projections of the states", "program": "our DFT code", "known_error": "In our tests on 61 crystals, our DFT code and VASP agreed within 0.05 eV on a centre and 1 point on a share nine times in ten, but another choice of orbitals often changes a share by 10 to 60% of itself, and typically moves a centre by 0.1 eV, or by 0.3 for an early metal's d and 0.7 for a metal's p."}, "notes": ["Our DFT code projects the states on free atoms' orbitals, made orthogonal by Löwdin's method, and our own script averages over energy, so counts and shares are approximate.", "A shell's centre is the mean energy of the middle 80% of its filled states, over all its element's atoms, and its marks are the means around their 10% and 90% points. Its count includes its share of the bonds, so a formally empty shell has one too.", "In our tests against measurement (in arXiv:1505.05245 and arXiv:2007.11150), r²SCAN put the d states of Zn and Cd 1.6 to 3.2 eV too high.", "Energies are from the Fermi level, and states are counted down to −12 eV, or −17 for Zr 4d and Zn 3d. A shell may have gaps between its marks, so its centre is a mean and needn't be a level. Weight in a distant band can pull a mark far out, and the centre too.", "Densities of states are of both spins, and are converged to about 5%, except beside narrow peaks and in dips. Those at the Fermi level are averaged over about 0.1 eV, so beside a steep edge they take in its tail.", "The rest of the states lies in shells that aren't named, such as most elements' outer s, or in no orbital, as between the atoms. Most metals' empty p shells aren't projected on, so their neighbours' counts and shares take in part of that weight.", "These states are calculated without spin–orbit coupling, which would split Au 5d."], "caution": "The crystal's structure or ground state is in some doubt; see the notes after the results.", "values": {"filled_shells": {"Zr 4d": {"electrons_per_atom": 3.3, "centre_eV": -2.23, "lower_mark_eV": -6.2, "upper_mark_eV": -0.2}, "Ni 3d": {"electrons_per_atom": 8.9, "centre_eV": -1.92, "lower_mark_eV": -2.8, "upper_mark_eV": -1.0}, "Au 5d": {"electrons_per_atom": 9.5, "centre_eV": -5.67, "lower_mark_eV": -6.8, "upper_mark_eV": -4.6}, "Zn 3d": {"electrons_per_atom": 9.9, "centre_eV": -7.18, "lower_mark_eV": -7.5, "upper_mark_eV": -6.5}}, "states_at_the_fermi_level_per_eV_per_atom": 0.79, "mean_states_per_eV_per_atom_in_ranges_from_the_fermi_level": {"−1.5 to 0 eV": 0.69, "−0.3 to 0 eV": 0.8, "0 to 0.3 eV": 0.58, "0 to 1.5 eV": 0.62}, "shares_at_the_fermi_level_percent": {"Zr 4d": 60, "Ni 3d": 8, "Au 5d": 3, "Zn 3d": 1, "the rest": 28}, "states_at_the_fermi_level_per_eV_per_atom_of_its_element": {"Zr 4d": 1.41, "Ni 3d": 0.6, "Au 5d": 0.12, "Zn 3d": 0.016}}, "structure": {"cell": {"a": 7.064, "c": 3.611}, "sites": [["Zr", "3f", 0.3852, 0, 0], ["Ni", "1a", 0, 0, 0], ["Au", "2d", "1/3", "2/3", 0.5], ["Zn", "3g", 0.754, 0, 0.5]], "relaxed_in": "r²SCAN", "starting_structure": "a calculated one from the Open Quantum Materials Database"}, "ground_state": {"method": "r²SCAN", "program": "our DFT code", "energy_above_hull_meV_per_atom": 32, "magnetic_order": "none"}, "notes_on_the_results": {"notes": ["Within 1.5 eV of the Fermi level the density of states, per eV and atom and averaged over about 0.1 eV, is highest (0.98) at +1.25 eV. Within 1.5 eV of the Fermi level it is lowest (0.35) at +0.75 eV.", "The remaining notes are on the crystal's structure and ground state.", "Started from a learned potential's guess instead, DFT relaxes the crystal into another form, with space group P-62m and 17.32 Å³ per atom, which is 10 meV per atom lower, and which the energy above the hull doesn't count."]}, "run_times": {"this_property": ["Our DFT code, r²SCAN single point with density of states (9 atoms, 360 k-points, 2,178-point k-mesh for the density of states): 32 s on 16 vCPUs (AMD EPYC)."]}}